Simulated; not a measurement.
{"formula": "V2Rh3Ir3", "space_group": "Pmmm", "property": "plasma frequency and Fermi velocity", "method": {"name": "r²SCAN", "program": "The DFT code and BoltzTraP2 26.3.1", "known_error": "In our tests on 28 metals, its plasma frequencies missed the measured ones by 13% in the median and were mostly too high, most of all in the magnets Fe and FeSn, at 1.7 and 2.6 times the measured."}, "notes": ["BoltzTraP2 interpolated the bands from 2047 irreducible k-points. The sums over the Fermi surface are at 300 K, without spin–orbit coupling. The plasma frequency is Drude's, unscreened. All electrons are taken to have one mean free path λ, which isn't calculated. Correlations that make electrons heavier are left out."], "values": {"plasma_frequency_eV": 5.26, "rms_fermi_velocity_1e5_m_per_s": 5.7, "resistivity_times_mean_free_path_1e-16_ohm_m2": 10.8, "lowest_plasma_frequency_eV": 4.9, "highest_plasma_frequency_eV": 5.46, "resistivity_times_mean_free_path_along_best_axis_1e-16_ohm_m2": 10.2, "resistivity_times_mean_free_path_along_worst_axis_1e-16_ohm_m2": 12.2}, "structure": {"cell": {"a": 3.79, "b": 3.814, "c": 7.539}, "sites": [["V", "2q", 0, 0, 0.2499], ["Rh", "1e", 0, 0.5, 0], ["Rh", "2t", 0.5, 0.5, 0.2495], ["Ir", "1b", 0.5, 0, 0], ["Ir", "1d", 0.5, 0, 0.5], ["Ir", "1g", 0, 0.5, 0.5]], "relaxed_in": "r²SCAN", "starting_structure": "a calculated one from the Alexandria database"}, "ground_state": {"method": "r²SCAN", "program": "dft", "energy_above_hull_meV_per_atom": 8, "magnetic_order": "none"}, "notes_on_the_results": {"notes": ["The plasma frequency is 5.46 eV along b, 5.39 along a and 4.90 along c, with a root mean square of 5.26. On their own k-mesh, these sums have 0.44 states per eV and atom at the Fermi level.", "The resistivity times λ is 10.2 × 10⁻¹⁶ Ω m² along a, 10.2 along b and 12.2 along c, with a harmonic mean of 10.8."]}, "run_times": {"this_property": ["r²SCAN single point with band energies (8 atoms, 450 k-points, bands at 125 k-points): 24 s on 4 vCPUs (Intel Xeon).", "r²SCAN single point with band energies, 7 runs (8 atoms, 450 k-points): from 8 s (bands at 304 k-points) to 24 s (bands at 1,023 k-points) on 16 vCPUs, summing to 1.8 min.", "BoltzTraP2, band interpolation and Boltzmann transport, 4 runs (8 atoms, 12 bands): from 6 s (125 irreducible k-points) to 40 s (2,047 irreducible k-points) on 4 vCPUs (AMD EPYC), summing to 68 s.", "Together these used 34 vCPU-minutes."]}}